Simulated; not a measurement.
{"formula": "Na2Ce2Cl7", "space_group": "Imm2", "property": "band gap", "method": {"name": "HSE06, without phonons or spin–orbit coupling", "program": "dft", "known_error": "We have no test on such magnets, and in our tests on 44 magnetic insulators of 3d metals HSE06 missed the measured gap by 0.7 eV on average."}, "notes": ["The least direct gap is taken within one spin.", "HSE06's band edges were sought on its k-mesh, at points where the ground state's bands lie at or near their edges, and where its own levels pointed to a narrower gap. So a place that symmetry doesn't fix is usually taken from those bands, and is only rough.", "Coordinates of k are in the reciprocal axes of the conventional cell.", "The remaining notes are on the crystal's structure and ground state.", "r²SCAN+U can choose the wrong magnetic order, or give one to a crystal that really has none."], "caution": "The crystal's structure or ground state is in some doubt; see the notes after the results.", "values": {"band_gap_eV": 1.02, "gap_type": "between opposite spins", "valence_top_at": "zone-boundary point k = (0.5, 0, 0.5)", "conduction_bottom_at": "zone-boundary point k = (0, 0.5, 0.5)", "least_direct_gap_eV": 1.52, "least_direct_gap_at": "near k = (0.37, 0.02, 0.53)", "sizes_of_the_largest_moments_within_atomic_spheres_μB": {"Ce": 1.16}}, "structure": {"cell": {"a": 4.15, "b": 14.96, "c": 8.819}, "sites": [["Na", "4d", 0, 0.2386, 0], ["Ce", "2a", 0, 0, 0.2728], ["Ce", "2b", 0, 0.5, 0.2045], ["Cl", "2a", 0, 0, 0.9344], ["Cl", "4d", 0, 0.1085, 0.5387], ["Cl", "4d", 0, 0.3175, 0.312], ["Cl", "4d", 0, 0.3746, 0.7059]], "relaxed_in": "r²SCAN+U (U = 1 eV on Ce)", "starting_structure": "a calculated one from the Alexandria database"}, "ground_state": {"method": "r²SCAN+U", "program": "dft", "energy_above_hull_meV_per_atom": 66, "band_gap_eV": 0.41, "magnetic_order": "ferromagnetic", "kind_of_order_is_decided_in_this_method": false}, "notes_on_the_results": {"notes": ["The valence top is in the majority spin, and the conduction bottom in the other.", "The remaining notes are on the crystal's structure and ground state.", "The magnetic order is undecided, since the lowest states are too close to rank with confidence.", "An order of the f orbitals shifts atoms by up to 0.04 Å, which is averaged out in the structure that is given."]}, "run_times": {"this_property": ["HSE06 single point with band energies, with its SCF unconverged (11 atoms, 45 k-points, bands at 8 k-points, spin-polarised): 68 s on 16 vCPUs (Intel Xeon).", "HSE06 single point with band energies (11 atoms, 45 k-points, bands at 8 k-points, spin-polarised): 12 min on 16 vCPUs (Intel Xeon).", "Together these used 3.4 vCPU-hours."]}}